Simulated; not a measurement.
{"formula": "Rb2CuVS4", "space_group": "Fddd", "property": "relaxed structure and ground state", "method": {"name": "r²SCAN", "program": "VASP 6.6.1", "in_general": "The crystal is relaxed with density functional theory in VASP, a plane-wave PAW code, using r²SCAN, a meta-GGA functional, with spin. DFT starts from a learned potential's guess (PET-MAD or PET-OMat) where that lies near the starting structure, and from the starting structure too where the guess goes far. A few collinear magnetic orders are tried wherever a moment survives, and the relaxation keeps the starting symmetry unless such an order lowers it. All this is at 0 K, for perfectly ordered crystals, without zero-point energy, spin–orbit coupling, a Hubbard U or long-range dispersion forces. VASP gives the energies, forces and stresses, and our own optimiser moves the atoms and the cell, with the stress corrected for the finite cutoff."}, "values": {"volume_Å3_per_atom": 26.89, "density_g_per_cm3": 3.19, "formation_energy_eV_per_atom": -1.223, "cohesive_energy_eV_per_atom": 3.94, "band_gap_eV": 1.46, "least_direct_gap_eV": 1.74, "magnetic_order": "none"}, "structure": {"origin_choice": 2, "cell": {"a": 5.422, "b": 13.441, "c": 23.616}, "sites": [["Rb", "16g", 0.125, 0.125, 0.4469], ["Cu", "8a", 0.125, 0.125, 0.125], ["V", "8b", 0.125, 0.125, 0.625], ["S", "32h", 0.1068, 0.2817, 0.9275]], "relaxed_in": "r²SCAN", "starting_structure": "a measured one from the Crystallography Open Database", "before_relaxation": {"space_group": "Fddd", "origin_choice": 2, "cell": {"a": 5.448, "b": 13.31, "c": 23.431}, "sites": [["Rb", "16g", 0.125, 0.125, 0.4469], ["Cu", "8a", 0.125, 0.125, 0.125], ["V", "8b", 0.125, 0.125, 0.625], ["S", "32h", 0.105, 0.2802, 0.9284]]}}, "measured": ["Measured at 293 K: a = 5.448 Å, b = 13.310 Å and c = 23.431 Å (Rumpf et al., European Journal of Solid State and Inorganic Chemistry 34, 1187, 1997; COD 4030899). The relaxed volume is 1.3% larger. In the measured cell, the relaxed fractional coordinates put every atom within 0.04 Å of its measured place."], "notes_on_the_results": {"notes": ["Relaxed Rb₂CuVS₄: space group Fddd, 16 atoms in the primitive cell, 26.89 Å³ per atom, 3.19 g/cm³", "Neighbours: Rb has 8 S at 3.39 to 3.62 Å. Cu has 4 S at 2.29 Å and 2 V at 2.71 Å [CuS₄ tetrahedron, angles 101 to 114°]. V has 4 S at 2.17 Å and 2 Cu at 2.71 Å [VS₄ tetrahedron]. S has 1 V at 2.17 Å, 1 Cu at 2.29 Å (V–S–Cu 75°) and 4 Rb at 3.39 to 3.62 Å.", "Formation energy: −1.223 eV per atom, from bcc Rb (space group Im-3m), fcc Cu (space group Fm-3m), bcc V (space group Im-3m) and orthorhombic S₈ (space group Fddd).", "Magnetism: no moments survive from a start with parallel spins.", "Band gap (r²SCAN): 1.46 eV, indirect, from a point near k = (0.49, 0, 0) to Γ. The least direct gap is 1.74 eV, at a point near k = (0.44, 0, 0). Here k is in the reciprocal axes of the conventional cell."]}, "run_times": {"this_calculation": ["VASP, r²SCAN single point (16 atoms, 15 k-points, spin-polarised, light settings): 6.9 min on 4 vCPUs (AMD EPYC).", "VASP, r²SCAN single point (16 atoms, 81 k-points): 9.1 min on 16 vCPUs (AMD EPYC).", "The learned potential PET-OMat, finite-difference Hessian to precondition DFT's relaxation (16 atoms): 11 s on 4 vCPUs (AMD EPYC).", "VASP, r²SCAN relaxation (16 atoms, 15 k-points, 3 steps): 4.9 min on 16 vCPUs (AMD EPYC).", "VASP, r²SCAN single point with band energies (16 atoms, 20 k-points, bands at 107 k-points): 9.9 min on 16 vCPUs (Intel Xeon).", "Together these used 6.8 vCPU-hours."]}}